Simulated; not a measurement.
{"series": "Ni adatoms at steps of Ag", "what_changes": "the step", "about": "These values are gathered from the members' own records, and the series may have further members that aren't given here. A pair of members is compared in the methods that have both. The methods disagree on it if two put it in opposite orders, each by more than any stated margin, and it's otherwise too close to tell if one is within that margin. Signs are counted likewise. A percentage is null where the mean size is within the margin. Agreement between methods doesn't show that they're right.", "quantities": [{"quantity": "barrier for hopping along the step's foot, in eV", "methods_and_checks": ["Plane-wave PAW in the DFT code. Sites and paths were searched on a learned potential that was corrected to each member's first method, and were converged in every semilocal one, while any hybrid's values are single points. The steps lie only four to six rows apart, and wider terraces weren't tried. That, the slab's thinness and its k-mesh can each move a small value by a large part of itself. A barrier for hopping is the highest saddle on the lowest route that was found from the adatom's lowest site to a copy of it, less that site's energy. Against 5 measured barriers along steps, r²SCAN+rVV10's median error is 35% (0.27 eV), and against 10 measured Ehrlich–Schwoebel barriers it is 0.15 eV (120% of their mean size), with 0.68 eV the worst. PBEsol's are 39% and 136%, and RPBE's 30% and 98%. Always guessing the median measured value would err by 18% and 0.05 eV (44%), so both miss our marks. It was noticed afterwards that one measured descent probably counts from a trap at the step's brink. Counted so, r²SCAN+rVV10's median error falls to 0.10 eV (85%), which still misses. Real steps have kinks, at which descent can be easier."], "members": [{"member": "a B step (with a triangular microfacet) of Ag(111)", "r²SCAN+rVV10": 0.313, "PBEsol": 0.374, "RPBE": 0.281}, {"member": "a close-packed step of Ag(100)", "note": "Its own record lists a doubt, and the adatom is only metastable on the surface.", "r²SCAN+rVV10": 0.454, "PBEsol": 0.585, "RPBE": 0.466}, {"member": "an A step (with a square microfacet) of Ag(111)", "note": "Its own record lists a doubt.", "r²SCAN+rVV10": 0.417, "PBEsol": 0.558, "RPBE": 0.44}], "agreement": {"margin": 0.02, "all methods": {"on_each_member's_sign": {"agree": 3, "disagree": 0}, "on_each_pair's_order": {"agree": 3, "disagree": 0}}, "PBEsol against r²SCAN+rVV10": {"on_each_member's_sign": {"agree": 3, "disagree": 0}, "on_each_pair's_order": {"agree": 3, "disagree": 0}, "mean_difference": 0.111, "mean_absolute_difference_as_percent_of_the_mean_size": 28.1, "mean_absolute_difference_in_changes_between_members_as_percent_of_their_mean_size": 56.7}, "RPBE against r²SCAN+rVV10": {"on_each_member's_sign": {"agree": 3, "disagree": 0}, "on_each_pair's_order": {"agree": 3, "disagree": 0}, "mean_difference": 0.001, "mean_absolute_difference_as_percent_of_the_mean_size": 5.7, "mean_absolute_difference_in_changes_between_members_as_percent_of_their_mean_size": 39.0}}}, {"quantity": "Ehrlich–Schwoebel barrier, by a hop, in eV", "methods_and_checks": ["Plane-wave PAW in the DFT code. Sites and paths were searched on a learned potential that was corrected to each member's first method, and were converged in every semilocal one, while any hybrid's values are single points. The steps lie only four to six rows apart, and wider terraces weren't tried. That, the slab's thinness and its k-mesh can each move a small value by a large part of itself. An Ehrlich–Schwoebel barrier is the descent's saddle less that of the terrace's hop. Against 5 measured barriers along steps, r²SCAN+rVV10's median error is 35% (0.27 eV), and against 10 measured Ehrlich–Schwoebel barriers it is 0.15 eV (120% of their mean size), with 0.68 eV the worst. PBEsol's are 39% and 136%, and RPBE's 30% and 98%. Always guessing the median measured value would err by 18% and 0.05 eV (44%), so both miss our marks. It was noticed afterwards that one measured descent probably counts from a trap at the step's brink. Counted so, r²SCAN+rVV10's median error falls to 0.10 eV (85%), which still misses. Real steps have kinks, at which descent can be easier."], "members": [{"member": "a B step (with a triangular microfacet) of Ag(111)", "r²SCAN+rVV10": 0.358, "PBEsol": 0.558, "RPBE": 0.348}, {"member": "a close-packed step of Ag(100)", "note": "Its own record lists a doubt, and the adatom is only metastable on the surface.", "r²SCAN+rVV10": 0.232, "PBEsol": 0.303, "RPBE": 0.128}, {"member": "an A step (with a square microfacet) of Ag(111)", "note": "Its own record lists a doubt.", "r²SCAN+rVV10": 0.411, "PBEsol": 0.634, "RPBE": 0.394}], "agreement": {"margin": 0.02, "all methods": {"on_each_member's_sign": {"agree": 3, "disagree": 0}, "on_each_pair's_order": {"agree": 3, "disagree": 0}}, "PBEsol against r²SCAN+rVV10": {"on_each_member's_sign": {"agree": 3, "disagree": 0}, "on_each_pair's_order": {"agree": 3, "disagree": 0}, "mean_difference": 0.165, "mean_absolute_difference_as_percent_of_the_mean_size": 49.4, "mean_absolute_difference_in_changes_between_members_as_percent_of_their_mean_size": 84.9}, "RPBE against r²SCAN+rVV10": {"on_each_member's_sign": {"agree": 3, "disagree": 0}, "on_each_pair's_order": {"agree": 3, "disagree": 0}, "mean_difference": -0.0437, "mean_absolute_difference_as_percent_of_the_mean_size": 13.1, "mean_absolute_difference_in_changes_between_members_as_percent_of_their_mean_size": 52.5}}}, {"quantity": "Ehrlich–Schwoebel barrier, by exchange, in eV", "methods_and_checks": ["Plane-wave PAW in the DFT code. Sites and paths were searched on a learned potential that was corrected to each member's first method, and were converged in every semilocal one, while any hybrid's values are single points. The steps lie only four to six rows apart, and wider terraces weren't tried. That, the slab's thinness and its k-mesh can each move a small value by a large part of itself. An Ehrlich–Schwoebel barrier is the descent's saddle less that of the terrace's hop. Against 5 measured barriers along steps, r²SCAN+rVV10's median error is 35% (0.27 eV), and against 10 measured Ehrlich–Schwoebel barriers it is 0.15 eV (120% of their mean size), with 0.68 eV the worst. PBEsol's are 39% and 136%, and RPBE's 30% and 98%. Always guessing the median measured value would err by 18% and 0.05 eV (44%), so both miss our marks. It was noticed afterwards that one measured descent probably counts from a trap at the step's brink. Counted so, r²SCAN+rVV10's median error falls to 0.10 eV (85%), which still misses. Real steps have kinks, at which descent can be easier."], "members": [{"member": "a B step (with a triangular microfacet) of Ag(111)", "r²SCAN+rVV10": 0.02, "PBEsol": 0.0, "RPBE": -0.032}, {"member": "a close-packed step of Ag(100)", "note": "Its own record lists a doubt, and the adatom is only metastable on the surface.", "r²SCAN+rVV10": -0.329, "PBEsol": -0.596, "RPBE": -0.506}, {"member": "an A step (with a square microfacet) of Ag(111)", "note": "Its own record lists a doubt.", "r²SCAN+rVV10": 0.14, "PBEsol": 0.112, "RPBE": 0.055}], "agreement": {"margin": 0.02, "all methods": {"on_each_member's_sign": {"agree": 2, "disagree": 0, "too_close_to_tell": 1}, "on_each_pair's_order": {"agree": 3, "disagree": 0}}, "PBEsol against r²SCAN+rVV10": {"on_each_member's_sign": {"agree": 2, "disagree": 0, "too_close_to_tell": 1}, "on_each_pair's_order": {"agree": 3, "disagree": 0}, "mean_difference": -0.105, "mean_absolute_difference_as_percent_of_the_mean_size": 64.4, "mean_absolute_difference_in_changes_between_members_as_percent_of_their_mean_size": 52.7}, "RPBE against r²SCAN+rVV10": {"on_each_member's_sign": {"agree": 2, "disagree": 0, "too_close_to_tell": 1}, "on_each_pair's_order": {"agree": 3, "disagree": 0}, "mean_difference": -0.105, "mean_absolute_difference_as_percent_of_the_mean_size": 64.2, "mean_absolute_difference_in_changes_between_members_as_percent_of_their_mean_size": 26.7}}}, {"quantity": "energy at the step's foot, from the terrace, in eV", "methods_and_checks": ["Plane-wave PAW in the DFT code. Sites and paths were searched on a learned potential that was corrected to each member's first method, and were converged in every semilocal one, while any hybrid's values are single points. The steps lie only four to six rows apart, and wider terraces weren't tried. That, the slab's thinness and its k-mesh can each move a small value by a large part of itself. It is negative where the step's foot binds the adatom more strongly than the terrace does. It wasn't checked against measurements."], "members": [{"member": "a B step (with a triangular microfacet) of Ag(111)", "r²SCAN+rVV10": -0.666, "PBEsol": -0.786, "RPBE": -0.563}, {"member": "a close-packed step of Ag(100)", "note": "Its own record lists a doubt, and the adatom is only metastable on the surface.", "r²SCAN+rVV10": -0.337, "PBEsol": -0.382, "RPBE": -0.263}, {"member": "an A step (with a square microfacet) of Ag(111)", "note": "Its own record lists a doubt.", "r²SCAN+rVV10": -0.701, "PBEsol": -0.851, "RPBE": -0.636}], "agreement": {"margin": 0.02, "all methods": {"on_each_member's_sign": {"agree": 3, "disagree": 0}, "on_each_pair's_order": {"agree": 3, "disagree": 0}}, "PBEsol against r²SCAN+rVV10": {"on_each_member's_sign": {"agree": 3, "disagree": 0}, "on_each_pair's_order": {"agree": 3, "disagree": 0}, "mean_difference": -0.105, "mean_absolute_difference_as_percent_of_the_mean_size": 18.5, "mean_absolute_difference_in_changes_between_members_as_percent_of_their_mean_size": 28.8}, "RPBE against r²SCAN+rVV10": {"on_each_member's_sign": {"agree": 3, "disagree": 0}, "on_each_pair's_order": {"agree": 3, "disagree": 0}, "mean_difference": 0.0807, "mean_absolute_difference_as_percent_of_the_mean_size": 14.2, "mean_absolute_difference_in_changes_between_members_as_percent_of_their_mean_size": 10.4}}}, {"quantity": "adsorption energy at the step's foot, in eV", "methods_and_checks": ["Plane-wave PAW in the DFT code. Sites and paths were searched on a learned potential that was corrected to each member's first method, and were converged in every semilocal one, while any hybrid's values are single points. The steps lie only four to six rows apart, and wider terraces weren't tried. That, the slab's thinness and its k-mesh can each move a small value by a large part of itself. An adsorption energy is from the clean slab and the free atom, and is negative where the atom binds. Against 26 measured adsorption energies of metal atoms, nearly all on metals, r²SCAN+rVV10's median error is 26% (0.53 eV; always guessing the measured median gives 15%), and it binds too strongly in 21. That misses our mark of 10%."], "members": [{"member": "a B step (with a triangular microfacet) of Ag(111)", "r²SCAN+rVV10": -3.314, "PBEsol": -3.894, "RPBE": -2.672}, {"member": "a close-packed step of Ag(100)", "note": "Its own record lists a doubt, and the adatom is only metastable on the surface.", "r²SCAN+rVV10": -3.281, "PBEsol": -3.921, "RPBE": -2.654}, {"member": "an A step (with a square microfacet) of Ag(111)", "note": "Its own record lists a doubt.", "r²SCAN+rVV10": -3.319, "PBEsol": -3.957, "RPBE": -2.718}], "agreement": {"margin": 0.02, "all methods": {"on_each_member's_sign": {"agree": 3, "disagree": 0}, "on_each_pair's_order": {"agree": 1, "disagree": 1, "too_close_to_tell": 1}}, "PBEsol against r²SCAN+rVV10": {"on_each_member's_sign": {"agree": 3, "disagree": 0}, "on_each_pair's_order": {"agree": 1, "disagree": 1, "too_close_to_tell": 1}, "mean_difference": -0.619, "mean_absolute_difference_as_percent_of_the_mean_size": 18.7, "mean_absolute_difference_in_changes_between_members_as_percent_of_their_mean_size": 157.9}, "RPBE against r²SCAN+rVV10": {"on_each_member's_sign": {"agree": 3, "disagree": 0}, "on_each_pair's_order": {"agree": 1, "disagree": 0, "too_close_to_tell": 2}, "mean_difference": 0.623, "mean_absolute_difference_as_percent_of_the_mean_size": 18.9, "mean_absolute_difference_in_changes_between_members_as_percent_of_their_mean_size": 107.9}}}]}